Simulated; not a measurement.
{"formula": "Bi4SnTe7", "space_group": "P-3m1", "property": "phonon spectrum", "method": {"name": "harmonic phonons by finite displacements in r²SCAN+rVV10", "program": "The DFT code for the forces and phonopy 4.13 for the interpolation, with our own scripts for the force constants and sums", "known_error": "In our tests of r²SCAN on insulators without moments, the highest optical frequency at Γ, without any longitudinal shift, was typically 1.3% from the measured one (91 crystals) and the entropy at 298 K 1.2% (62), with nine in ten within about 6 and 4%, but one soft polar mode was 30% too low."}, "notes": ["The force constants are from frozen waves at 4 distinct wavevectors, on a superlattice that is at least 8 Å across. One 10.5 Å across wasn't run, since it might have passed our limits on one calculation's memory, time or number of runs.", "The LO–TO splitting is from Born charges and ε∞ found by perturbation theory with r²SCAN.", "The sums over the modes are given whether or not the crystal survives to each temperature, and leave out anharmonicity and thermal expansion.", "An instability between the calculated wavevectors could be missed, as could a weak one to a uniform strain.", "The Debye temperature is that of a Debye spectrum with the same mean frequency, and can lie far from the usual one, which rests on the sound waves.", "The dispersion's lines are in the reciprocal axes of the conventional cell, and run from Γ up to the wave that doubles the primitive cell. A point with * is interpolated, which is least sure for the lowest branches, and can make a real mode imaginary. At ζ = 0 the longitudinal modes have their shift for that direction. On a superlattice under 10 Å across, a low mode with * can be off by half or more, as one was in our test of HfVGe.", "The vibrations are calculated without spin–orbit coupling, which can shift them with such heavy atoms.", "The remaining notes are on the crystal's structure and ground state.", "Without spin–orbit coupling, the gap in r²SCAN+rVV10 of a compound of Pb, Bi or Po can be far wider than the real one, as it is in PbTe and Bi₂Te₃.", "With spin–orbit coupling a gap in r²SCAN+rVV10 is usually too narrow, so it needn't be nearer the real one than the gap without."], "caution": "Some of these results are doubtful; see the notes after them.", "values": {"has_imaginary_modes": false, "highest_frequency_cm-1": 145, "optical_frequencies_at_gamma_cm-1": [15, 15, 21, 27, 27, 38, 38, 41, 53, 53, 59, 61, 61, 74, 74, 82, 93, 93, 103, 103, 104, 104, 108, 108, 109, 109, 111, 113, 126, 141, 142, 144, 145], "frequencies_at_zone_boundary_cm-1": {"A": [10, 10, 11, 11, 13, 15, 28, 28, 38, 38, 42, 53, 53, 58, 63, 63, 70, 70, 84, 93, 93, 103, 103, 106, 106, 106, 106, 109, 109, 113, 116, 139, 142, 142, 145, 145], "M": [32, 34, 36, 38, 43, 43, 51, 52, 55, 56, 62, 62, 64, 71, 74, 78, 79, 81, 83, 87, 97, 98, 99, 100, 102, 103, 103, 104, 106, 108, 110, 110, 119, 125, 131, 131], "L": [32, 33, 36, 37, 43, 43, 51, 51, 56, 57, 62, 62, 63, 70, 75, 75, 79, 82, 82, 88, 97, 97, 99, 101, 101, 103, 103, 104, 105, 109, 109, 110, 119, 126, 131, 131]}, "dispersion_cm-1": {"(ζ, 0, 0)": {"ζ = 0": [0, 0, 0, 15, 15, 21, 27, 27, 38, 38, 41, 53, 55, 59, 61, 73, 74, 82, 93, 93, 102, 103, 103, 103, 108, 108, 109, 109, 111, 113, 126, 127, 141, 142, 144, 145], "ζ = 1/4*": [33, 35, 37, 38, 39, 41, 42, 45, 53, 54, 56, 58, 65, 70, 78, 80, 83, 89, 94, 94, 95, 97, 98, 99, 100, 102, 104, 110, 113, 116, 118, 122, 127, 129, 132, 134], "ζ = 1/2": [32, 34, 36, 38, 43, 43, 51, 52, 55, 56, 62, 62, 64, 71, 74, 78, 79, 81, 83, 87, 97, 98, 99, 100, 102, 103, 103, 104, 106, 108, 110, 110, 119, 125, 131, 131]}, "(ζ, ζ, 0)": {"ζ = 0": [0, 0, 0, 15, 15, 21, 27, 27, 38, 38, 41, 53, 55, 59, 61, 73, 74, 82, 93, 93, 102, 103, 103, 103, 108, 108, 109, 109, 111, 113, 126, 127, 141, 142, 144, 145], "ζ = 1/3*": [41, 41, 43, 43, 48, 49, 51, 51, 54, 63, 63, 64, 78, 82, 82, 89, 89, 89, 89, 90, 91, 93, 96, 96, 98, 98, 99, 102, 102, 105, 106, 106, 115, 115, 116, 116], "ζ = 1/2": [32, 34, 36, 38, 43, 43, 51, 52, 55, 56, 62, 62, 64, 71, 74, 78, 79, 81, 83, 87, 97, 98, 99, 100, 102, 103, 103, 104, 106, 108, 110, 110, 119, 125, 131, 131]}, "(0, 0, ζ)": {"ζ = 0": [0, 0, 0, 15, 15, 21, 27, 27, 38, 38, 41, 53, 53, 59, 61, 61, 74, 74, 83, 93, 93, 103, 103, 103, 103, 108, 108, 109, 109, 113, 116, 139, 142, 143, 144, 145], "ζ = 1/4*": [6, 6, 7, 13, 13, 19, 27, 27, 38, 38, 42, 53, 53, 58, 62, 62, 72, 72, 84, 93, 93, 103, 103, 104, 104, 107, 107, 109, 109, 113, 116, 139, 142, 143, 144, 145], "ζ = 1/2": [10, 10, 11, 11, 13, 15, 28, 28, 38, 38, 42, 53, 53, 58, 63, 63, 70, 70, 84, 93, 93, 103, 103, 106, 106, 106, 106, 109, 109, 113, 116, 139, 142, 142, 145, 145]}}, "density_of_states": {"bin_width_cm-1": 10, "percent_of_modes": [0, 0, 1, 8, 12, 10, 5, 6, 9, 15, 16, 7, 7, 3, 0]}, "mean_frequency_cm-1": 82, "mean_frequency_by_element_cm-1": {"Bi": 68, "Sn": 78, "Te": 91}, "debye_temperature_of_the_mean_frequency_K": 157, "widest_gap_cm-1": 0, "zero_point_energy_meV_per_atom": 15.3, "vibrational_free_energy_meV_per_atom": {"50 K": 13, "100 K": 4, "200 K": -31, "298 K": -77, "600 K": -265, "1000 K": -573}, "vibrational_entropy_J_per_K_mol_atoms": {"50 K": 11.0, "100 K": 24.4, "200 K": 40.5, "298 K": 50.3, "600 K": 67.6, "1000 K": 80.3}, "isochoric_heat_capacity_J_per_K_mol_atoms": {"50 K": 15.9, "100 K": 22.0, "200 K": 24.1, "298 K": 24.6, "600 K": 24.9, "1000 K": 24.9}, "isochoric_specific_heat_at_298_K_J_per_g_K": 0.16, "mean_on_site_force_constant_N_per_m": {"Bi": 70, "Sn": 47, "Te": 67}, "rms_displacement_along_one_axis_at_298_K_Å": {"Bi": 0.119, "Sn": 0.12, "Te": 0.106}, "rms_displacement_along_one_axis_at_0_K_Å": {"Bi": 0.039, "Sn": 0.045, "Te": 0.041}, "rms_displacement_by_axis_at_298_K_Å": {"Bi": {"c": 0.132, "perpendicular to c": 0.112}, "Sn": {"c": 0.13, "perpendicular to c": 0.115}, "Te": {"c": 0.114, "perpendicular to c": 0.102}}}, "structure": {"cell": {"a": 4.407, "c": 24.574}, "sites": [["Bi", "2d", "1/3", "2/3", 0.159], ["Bi", "2d", "1/3", "2/3", 0.4172], ["Sn", "1a", 0, 0, 0], ["Te", "1b", 0, 0, 0.5], ["Te", "2c", 0, 0, 0.2281], ["Te", "2d", "1/3", "2/3", 0.6523], ["Te", "2d", "1/3", "2/3", 0.9246]], "relaxed_in": "r²SCAN+rVV10", "starting_structure": "a calculated one from the Materials Project"}, "ground_state": {"method": "r²SCAN+rVV10", "program": "dft", "energy_above_hull_meV_per_atom": 1, "magnetic_order": "none"}, "notes_on_the_results": {"notes": ["The optical frequencies at Γ are without the shift of the longitudinal modes, which takes none above the highest.", "The zone's boundary is listed only where a wave doubles the cell. The softest mode there has 45% of its kinetic energy on Bi, 42% on Te and 13% on Sn, and moves the atoms mostly perpendicular to c.", "The spectrum has no gap wider than 6 cm⁻¹.", "The displacements are rough, since they rest on long waves that slide layers, chains or molecules past one another.", "The remaining notes are on the crystal's structure and ground state.", "Spin–orbit coupling takes the ground state's density of states at the Fermi level from 0.00 to 0.03 per eV per atom."]}, "run_times": {"this_property": ["r²SCAN+rVV10 single point, 47 runs: from 12 s (12 atoms, 200 k-points) to 2.0 min (24 atoms, 100 k-points) on 16 vCPUs (AMD EPYC), summing to 65 min.", "r²SCAN DFPT permittivity and Born charges with their ground state (12 atoms, 144 k-points, 288-point k-mesh for the density and further k-points of its own for the field's response): 96 s on 16 vCPUs (AMD EPYC).", "phonopy, phonon spectrum and thermal properties from given force constants (12 atoms): 2 s on 4 vCPUs (AMD EPYC).", "phonopy, phonon density of states from given force constants (12 atoms): 2 s on 4 vCPUs (AMD EPYC).", "phonopy, phonon dispersion from given force constants (12 atoms): 2 s on 4 vCPUs (AMD EPYC).", "Together these used 18 vCPU-hours."]}}